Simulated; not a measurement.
{"formula": "Li2P2S6", "space_group": "C2/m", "property": "shifts of the vibrations at Γ with pressure", "method": {"name": "harmonic modes at Γ, from force constants by perturbation theory in r²SCAN, in cells with 2% less and more volume, with the shape and atoms relaxed", "program": "The DFT code, with our own scripts for the modes and their slopes", "known_error": "In our tests on 14 insulators without moments, half of 62 measured slopes, all under 10 cm⁻¹ per GPa, were met within 0.4, and nine in ten within 1.1."}, "notes": ["A Grüneisen parameter is −d ln ν/d ln V, and a slope is that times the frequency over the bulk modulus, both at zero pressure and 0 K.", "Under 50 cm⁻¹ neither a Grüneisen parameter nor a slope counts as a value, since a small error in the forces can change them much.", "In our tests, two codes' Grüneisen parameters differed by up to 0.15 for lines above 170 cm⁻¹, and mostly by up to 0.4 for those from 90 to 150, and none under 90 was compared. For a line near 90 cm⁻¹ that pressure softens fast, they were −5.9 and −4.4.", "Polar modes are taken at their transverse frequencies.", "The cell's angles change too, so the axes' changes needn't add up to the volume's.", "Wavevectors q are in the reciprocal axes of the conventional cell.", "The remaining notes are on the crystal's structure and ground state.", "The gap in r²SCAN is typically 20 to 30% too narrow, by our tests."], "caution": "Some of these results are doubtful; see the notes after them.", "values": {"highest_mode_slope_cm-1_per_GPa": 5.0, "highest_mode_gruneisen_parameter": 0.14, "least_gruneisen_parameter_of_modes_from_50_cm-1": 0.0, "modes": [{"frequency_cm-1": 29, "symmetry": "Bg", "allowed_in": "Raman", "gruneisen_parameter": null, "slope_cm-1_per_GPa": null, "kinetic_energy_and_motion": "S 71%, Li 29%; turns P₂S₆ groups"}, {"frequency_cm-1": 56, "symmetry": "Bu", "allowed_in": "infrared", "gruneisen_parameter": 0.0, "slope_cm-1_per_GPa": 0.1, "kinetic_energy_and_motion": "S 78%, Li 21%; bends P₂S₆ groups"}, {"frequency_cm-1": 98, "symmetry": "Bg", "allowed_in": "Raman", "gruneisen_parameter": 1.1, "slope_cm-1_per_GPa": 6.1, "kinetic_energy_and_motion": "S 79%; turns P₂S₆ groups"}, {"frequency_cm-1": 115, "symmetry": "Ag", "allowed_in": "Raman", "gruneisen_parameter": 1.2, "slope_cm-1_per_GPa": 7.5, "kinetic_energy_and_motion": "S 85%, P 15%; turns P₂S₆ groups"}, {"frequency_cm-1": 149, "symmetry": "Bg", "allowed_in": "Raman", "gruneisen_parameter": 0.5, "slope_cm-1_per_GPa": 4.4, "kinetic_energy_and_motion": "Li 59%, S 39%"}, {"frequency_cm-1": 167, "symmetry": "Bu", "allowed_in": "infrared", "gruneisen_parameter": 0.7, "slope_cm-1_per_GPa": 6.2, "kinetic_energy_and_motion": "Li 66%, S 33%"}, {"frequency_cm-1": 169, "symmetry": "Au", "allowed_in": "infrared", "gruneisen_parameter": 0.8, "slope_cm-1_per_GPa": 7.6, "kinetic_energy_and_motion": "S 93%; bends P₂S₆ groups"}, {"frequency_cm-1": 173, "symmetry": "Ag", "allowed_in": "Raman", "gruneisen_parameter": 0.52, "slope_cm-1_per_GPa": 5.1, "kinetic_energy_and_motion": "S 85%; bends P₂S₆ groups"}, {"frequency_cm-1": 177, "symmetry": "Au", "allowed_in": "infrared", "gruneisen_parameter": 0.38, "slope_cm-1_per_GPa": 3.8, "kinetic_energy_and_motion": "S 74%; bends P₂S₆ groups"}, {"frequency_cm-1": 190, "symmetry": "Bg", "allowed_in": "Raman", "gruneisen_parameter": 0.73, "slope_cm-1_per_GPa": 7.8, "kinetic_energy_and_motion": "S 93%; bends P₂S₆ groups"}, {"frequency_cm-1": 209, "symmetry": "Ag", "allowed_in": "Raman", "gruneisen_parameter": 0.58, "slope_cm-1_per_GPa": 6.9, "kinetic_energy_and_motion": "S 70%, P 22%; bends P₂S₆ groups"}, {"frequency_cm-1": 217, "symmetry": "Bu", "allowed_in": "infrared", "gruneisen_parameter": 0.57, "slope_cm-1_per_GPa": 7.0, "kinetic_energy_and_motion": "S 47%, Li 42%; bends P₂S₆ groups"}, {"frequency_cm-1": 223, "symmetry": "Bg", "allowed_in": "Raman", "gruneisen_parameter": 1.07, "slope_cm-1_per_GPa": 13.4, "kinetic_energy_and_motion": "Li 68%, S 18%"}, {"frequency_cm-1": 260, "symmetry": "Bu", "allowed_in": "infrared", "gruneisen_parameter": 0.47, "slope_cm-1_per_GPa": 6.9, "kinetic_energy_and_motion": "S 80%; bends P₂S₆ groups"}, {"frequency_cm-1": 274, "symmetry": "Bu", "allowed_in": "infrared", "gruneisen_parameter": 1.0, "slope_cm-1_per_GPa": 15.5, "kinetic_energy_and_motion": "Li 51%, S 46%"}, {"frequency_cm-1": 276, "symmetry": "Au", "allowed_in": "infrared", "gruneisen_parameter": 1.04, "slope_cm-1_per_GPa": 16.2, "kinetic_energy_and_motion": "Li 76%, S 24%"}, {"frequency_cm-1": 279, "symmetry": "Bg", "allowed_in": "Raman", "gruneisen_parameter": 0.58, "slope_cm-1_per_GPa": 9.1, "kinetic_energy_and_motion": "S 52%, Li 30%, P 17%; bends P₂S₆ groups"}, {"frequency_cm-1": 296, "symmetry": "Ag", "allowed_in": "Raman", "gruneisen_parameter": 0.49, "slope_cm-1_per_GPa": 8.1, "kinetic_energy_and_motion": "S 49%, Li 28%, P 23%; bends P₂S₆ groups"}, {"frequency_cm-1": 317, "symmetry": "Ag", "allowed_in": "Raman", "gruneisen_parameter": 0.77, "slope_cm-1_per_GPa": 13.8, "kinetic_energy_and_motion": "Li 54%, S 39%"}, {"frequency_cm-1": 371, "symmetry": "Bg", "allowed_in": "Raman", "gruneisen_parameter": 0.29, "slope_cm-1_per_GPa": 6.0, "kinetic_energy_and_motion": "P 52%, S 48%; stretches P–S antisymmetrically"}, {"frequency_cm-1": 392, "symmetry": "Bu", "allowed_in": "infrared", "gruneisen_parameter": 0.12, "slope_cm-1_per_GPa": 2.6, "kinetic_energy_and_motion": "S 85%; stretches P–S"}, {"frequency_cm-1": 417, "symmetry": "Ag", "allowed_in": "Raman", "gruneisen_parameter": 0.13, "slope_cm-1_per_GPa": 3.0, "kinetic_energy_and_motion": "S 98%; stretches P–S symmetrically"}, {"frequency_cm-1": 512, "symmetry": "Bu", "allowed_in": "infrared", "gruneisen_parameter": 0.13, "slope_cm-1_per_GPa": 3.7, "kinetic_energy_and_motion": "S 51%, P 49%; stretches P–S"}, {"frequency_cm-1": 536, "symmetry": "Au", "allowed_in": "infrared", "gruneisen_parameter": 0.04, "slope_cm-1_per_GPa": 1.2, "kinetic_energy_and_motion": "P 63%, S 37%; stretches P–S"}, {"frequency_cm-1": 585, "symmetry": "Ag", "allowed_in": "Raman", "gruneisen_parameter": 0.01, "slope_cm-1_per_GPa": 0.5, "kinetic_energy_and_motion": "P 63%, S 36%; stretches P–S symmetrically"}, {"frequency_cm-1": 633, "symmetry": "Bu", "allowed_in": "infrared", "gruneisen_parameter": 0.14, "slope_cm-1_per_GPa": 5.0, "kinetic_energy_and_motion": "P 62%, S 37%; stretches P–S antisymmetrically"}, {"frequency_cm-1": 643, "symmetry": "Ag", "allowed_in": "Raman", "gruneisen_parameter": 0.14, "slope_cm-1_per_GPa": 5.0, "kinetic_energy_and_motion": "P 62%, S 37%; stretches P–S antisymmetrically"}], "bulk_modulus_GPa": 18, "percent_change_of_axes_for_1_percent_of_volume": {"a": 0.34, "b": 0.38, "c": 0.5}}, "structure": {"cell": {"a": 11.231, "b": 7.065, "c": 6.61, "beta": 125.88}, "sites": [["Li", "4g", 0, 0.2423, 0], ["P", "4i", 0.1519, 0, 0.5769], ["S", "4h", 0, 0.2205, 0.5], ["S", "4i", 0.1943, 0, 0.3226], ["S", "4i", 0.3199, 0, 0.9344]], "relaxed_in": "r²SCAN", "starting_structure": "a measured one from the Crystallography Open Database"}, "ground_state": {"method": "r²SCAN", "program": "dft", "energy_above_hull_meV_per_atom": 16, "magnetic_order": "none"}, "notes_on_the_results": {"notes": ["Its harmonic spectrum, by frozen waves, has a mode of 16i cm⁻¹ at q = (1/4, 0, 0), so the crystal may distort at 0 K, and all of this is for the undistorted structure."]}, "run_times": {"this_property": ["r²SCAN relaxation in a fixed cell, 9 runs (10 atoms, 192 k-points): from 7 s (1 step) to 15 s (6 steps) on 16 vCPUs (AMD EPYC), summing to 1.7 min.", "r²SCAN DFPT Γ-point phonons with their ground state, 3 runs (10 atoms, 4×4×4 k-mesh): 15 to 17 s each on 16 vCPUs (Intel Xeon), summing to 48 s.", "Together these used 40 vCPU-minutes."]}}